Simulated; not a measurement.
{"defect": "interstitial O", "place": "1.6 Å into the amorphous HfO₂ from interface 2, the first interface of SiO₂ with HfO₂", "stack": "HfO₂/SiO₂ on Si(001)", "series": ["interstitial O in a stack of HfO₂/SiO₂ on Si(001), by its depth at interface 2, the first interface of SiO₂ with HfO₂"], "model": "The clean cell has 289 atoms and is 10.9 × 10.9 Å in the plane. It repeats 16 Å of Si, 6 Å of amorphous SiO₂, 10 Å of amorphous HfO₂ and 6 Å of amorphous SiO₂, with no vacuum. The cell is a periodic stack of 16 Å of Si(001), at its own r²SCAN lattice in the plane, and 10 Å of amorphous HfO₂, of about 9.5 g/cm³, with 6 Å of amorphous SiO₂ between them on each side. The channel's two faces have 24 Si–O and 4 Si–H bonds, and 2 Si–Si between their own atoms. The film has just enough oxygen to close every shell. The learned potentials NEP89 and PET-MAD melted the film and cooled it over about 160 ps, with restraints that kept the faces' chosen bonds, the layers and a small dipole, and kept it from crystallising. It was chosen from several such quenches for a clean gap and a weak field in the channel, in r²SCAN. r²SCAN made and undid 24 defects in it, to let it settle, and relaxed its atoms and its period. A real interface has many local structures, and this is only one model.", "method": "Plane-wave PAW DFT in our DFT code, with waves that fade out about a cutoff of 510 eV and end at 561, the one k-point (¼, ¼, ¼) and 0.01 eV of Gaussian smearing. The meta-GGA r²SCAN and the screened hybrid HSE06 each relaxed all the atoms, at a fixed lattice. The learned potential PET-MAD, which knows no charge, relaxed 118 starts near this site and proposed 32 forms. Rough neutral single points, and then the relaxed states' orbitals, suggested which charges could be stable with the Fermi level between about -1.6 and 2.7 eV on HSE06's scale below. No charge past ±4 was tried, nor past ±2 in a cell that differs from the clean one only by an O atom or an added H. r²SCAN relaxed the likeliest forms, and some that were built by rule, with the charge 0, −1 or −2. In each charge that it held, it also relaxed any new form among the lowest two that another learned potential found from those forms and 32 or more distortions. That search had two rounds, whose starts and forms are counted together, repeats included. The second had more and other distortions, and handed up to twice as many forms to r²SCAN. HSE06 relaxed the lowest of them and further starts, with the charge −1 or −2. Each charge's lowest state was then solved again, in every functional, with a free spin and a search for lower electronic states. A charge counts only if it stays at the defect. Its periodic images are removed by this study's own solution of Komsa and Pasquarello's model, with a Gaussian charge and a fitted dipole between layers of calculated permittivity, lined up at the far atoms. As a check, HSE06 relaxed each state again in a cell of twice the area, without that search. A layer's band edges are calculated apart, in the same functional on a k-mesh, and lined up by the potential at its inner atoms. They are the bulk material's, and lack a thin layer's confinement, though a monolayer's are those of the lone sheet. A crystal's have r²SCAN's shift from spin–orbit coupling, which nothing else has, and a glass's lie in the tails of its bands. No energy has vibrations or temperature.", "known_errors": "Against 10 measured levels of dangling bonds at Si and SiC under SiO₂, HSE06 was 0.58 eV off on average (28% of the gap). That failed our check, as it did no better between like cases than predicting no change. On Si its +1/0 levels were on average 0.31 eV too low (28%), and its 0/−1 levels 0.13 eV too high (12%). On SiC those of a C adatom over a second-layer C, which may not be the measured centre, were 2.01 eV too high (62%). Against 46 measured levels of main-group defects in bulk crystals, placed in the middle of such stacks' channels, HSE06 gave a value for 43, and was 0.13 eV off on average (7% of the gap). That missed our marks, but beat predicting no change between like cases. Against 24 measured levels of transition metals placed likewise, HSE06 was 0.18 eV off on average (13% of the gap). That passed our check. Against 9 measured levels in insulators, which are less surely assigned, HSE06 gave a value for 7, and was 0.54 eV off on average (8% of the insulator's calculated gap), mostly too low. That missed our marks, but beat predicting no change between like cases. Against 36 measured valence offsets at insulators, HSE06 was 0.73 eV off on average (36% of their size), mostly too low. That missed our marks, but beat predicting no change between like cases. HSE06's isotropic hyperfine couplings were a median of 22% from 9 measured ones. That missed our marks, but beat predicting no change between like cases. This stack's HSE06 barrier for holes from Si into amorphous SiO₂, as a mean over its interfaces, is 0.61 eV (14%) under the median of 4 laboratories' measurements. This stack's HSE06 barrier for holes from amorphous HfO₂ into amorphous SiO₂, as a mean over its interfaces, is 0.54 eV (53%) under the median of 2 laboratories' measurements. This stack's HSE06 barrier for electrons from the valence edge of Si into amorphous SiO₂, as a mean over its interfaces, is 0.63 eV (15%) under the median of 2 laboratories' measurements. A 4×4 k-mesh moved r²SCAN's formation energies of seven defects by up to 0.03 eV (about 1%) in a stack on Si that is 12 Å wide, and a Si vacancy's by 0.18 eV (about 5%) in one of 11 Å. The search for forms had one round unless the method says two, and it can miss a lower one, above all in a glass. After one round, a harder search put some charge over 0.1 eV lower in r²SCAN in 18 of 70 random defects, by 0.55 eV on average (19% of those formation energies) and up to 1.3. After two, a third round did so in 8 of 50 others, by 0.47 eV on average (23% of those formation energies) and up to 1.0. A state with fewer than two unpaired electrons had our DFT code's light search for lower electronic states, and its standard one lowered none of 180 such states. In 139 defects, VASP's r²SCAN levels on the same structures differed by 0.02 eV on average (0.8% of the first layer's HSE06 gap).", "notes": ["None of the other charges that were tried gave HSE06 a deep level in that range. This cell can't show a shallow level.", "The defect may have further levels in its own layer's wider gap, since a charge whose orbital lies in the bands of Si can't be kept on it here."], "conventions": "Edges, levels and orbitals count from each functional's own valence edge of Si, where that layer comes nearest to the defect. A formation energy has the Fermi level there, and exchanges atoms with O₂ molecules. Atoms keep their numbers in the clean stack. The near atoms' places count from the defect's centre, with z across the layers. Each is at its periodic image nearest that, so a bond may cross the cell's edge. An IAO charge is an atom's charge in our DFT code's intrinsic atomic orbitals.", "band_edges_eV": {"HSE06": {"Si": {"valence": 0.0, "conduction": 1.13}, "amorphous SiO₂": {"valence": -3.5, "conduction": 3.97}, "amorphous HfO₂": {"valence": -3.19, "conduction": 2.36}}, "HISS": {"Si": {"valence": 0.0, "conduction": 1.41}, "amorphous SiO₂": {"valence": -4.02, "conduction": 4.52}, "amorphous HfO₂": {"valence": -3.62, "conduction": 2.74}}, "TASK": {"Si": {"valence": 0.0, "conduction": 1.0}, "amorphous SiO₂": {"valence": -3.25, "conduction": 5.24}, "amorphous HfO₂": {"valence": -2.93, "conduction": 2.39}}, "r²SCAN": {"Si": {"valence": 0.0, "conduction": 0.76}, "amorphous SiO₂": {"valence": -2.91, "conduction": 3.45}, "amorphous HfO₂": {"valence": -2.68, "conduction": 1.77}}, "G₀W₀ from HSE06, in the bulk crystal, on HSE06's scale, with no like correction to the defect's levels": {"known_error": "G₀W₀'s edges aren't shown to be better than the hybrids'. It has no vertex terms or vibrations, its gap of Si is 1.41 eV, or 26% over the 1.12 measured at room temperature, and a start from r²SCAN made seven crystals' gaps 6 to 15% narrower.", "Si": {"valence": -0.55, "conduction": 0.86}}}, "lowest held charges as the Fermi level rises through the gap of Si": {"HSE06": ["−2"], "HISS": ["−2"], "TASK": ["−2"], "r²SCAN": ["−2"]}, "charge_states": [{"charge": "−2", "formation_energy_eV": {"HSE06": -2.27, "HISS": -2.14, "r²SCAN": -3.12}, "in_HSE06": {"net_spin_moment_mu_B": 0, "atoms": [{"atom": "O290", "bonds_angstrom": {"Hf144": 2.028, "Hf253": 2.211, "Hf182": 2.417, "Hf260": 2.503}, "bond_angles_degrees": [95.9, 98.2, 98.9, 105.9, 125.9, 136.1], "iao_charge": -0.81}, {"atom": "Hf144", "bonds_angstrom": {"O229": 2.005, "O290": 2.028, "O130": 2.081, "O158": 2.1, "O263": 2.139, "O196": 2.168}, "iao_charge": 1.52, "iao_charge_in_the_clean_stack": 1.58}, {"atom": "O195", "bonds_angstrom": {"Hf182": 2.056, "Hf253": 2.156, "Hf174": 2.171}, "bond_angles_degrees": [94.4, 113.3, 134.5], "iao_charge": -0.79, "iao_charge_in_the_clean_stack": -0.81}, {"atom": "Hf174", "bonds_angstrom": {"O125": 1.941, "O270": 2.002, "O172": 2.069, "O195": 2.171, "O193": 2.266, "O263": 2.311}, "iao_charge": 1.57, "iao_charge_in_the_clean_stack": 1.59}, {"atom": "O279", "bonds_angstrom": {"Hf274": 2.061, "Hf283": 2.109, "Hf148": 2.144}, "bond_angles_degrees": [102.0, 121.4, 135.6], "iao_charge": -0.77, "iao_charge_in_the_clean_stack": -0.81}], "new_bonds_angstrom": {"Hf144–O290": 2.03, "Hf174–O195": 2.17, "Hf182–O290": 2.42, "Hf253–O290": 2.21, "Hf260–O290": 2.5}, "broken_bonds_angstrom": {"Hf144–O195": 3.68, "Hf174–O279": 3.22}, "largest_move_of_a_host_atom_angstrom": {"within 5 Å": 1.71, "beyond": 0.33}, "included_correction_for_periodic_images_eV": -0.48, "near_atoms_angstrom": {"O290": [0.0, 0.0, 0.0], "Hf144": [-0.93, 1.15, 1.39], "Hf253": [1.8, -1.24, 0.34], "Hf182": [-1.65, -1.76, -0.15], "O259": [1.61, -0.38, -1.84], "Hf260": [1.08, 1.6, -1.59], "O158": [0.4, 2.44, 0.41], "O195": [0.04, -2.36, 0.86], "O263": [-1.76, -0.79, 1.77], "O164": [-1.28, -1.47, -2.08], "O179": [2.57, 0.31, 1.63], "O130": [-1.97, 2.46, 0.15], "O190": [-0.65, 1.8, -2.59], "O183": [2.75, 2.09, -0.43], "O229": [-0.4, 1.11, 3.32], "O215": [-3.54, -0.78, -0.08], "Si189": [1.94, -1.78, -2.6], "O196": [-2.86, 1.42, 2.34], "Hf174": [-1.02, -2.76, 2.72], "O125": [-2.39, -3.26, 1.44], "Hf274": [-3.84, -0.41, 1.98], "O172": [-1.12, -1.54, 4.38], "O270": [0.57, -3.97, 2.93], "O279": [-3.81, -1.51, 3.73], "Hf148": [-2.77, -0.81, 5.47], "O193": [-1.62, -4.62, 3.87], "Hf283": [-5.24, -3.01, 3.32]}}, "change of HSE06's formation energy in a cell of twice the area, eV": 0.09, "higher_forms_without_the_electronic_search": {"r²SCAN": [{"eV_higher": 0.31, "net_spin_moment_mu_B": 0, "new_bonds_angstrom": {"O121–Hf239": 2.23, "Hf122–O263": 2.28, "Hf126–O207": 2.37, "Hf144–O290": 2.11, "O165–Hf202": 2.23, "O179–Hf245": 2.56, "Hf182–O290": 2.03, "Hf208–O215": 2.16, "O244–Hf253": 2.22, "Hf274–O290": 2.06}, "broken_bonds_angstrom": {"O121–Hf253": 3.0, "O133–Hf202": 3.07, "Hf150–O261": 3.03, "Hf182–O263": 3.5, "O215–Hf274": 3.66, "Hf239–O286": 4.26, "Hf250–O258": 2.89}}, {"eV_higher": 0.96, "net_spin_moment_mu_B": 0, "new_bonds_angstrom": {"O121–Hf239": 2.4, "Hf144–O290": 1.99, "Hf182–O290": 1.97, "Hf208–O215": 2.43, "O225–Hf274": 2.29, "Hf274–O290": 2.19}, "broken_bonds_angstrom": {"O132–Hf285": 3.5, "O173–Hf208": 3.21, "O200–Hf208": 3.11, "O225–Hf255": 2.87, "Hf239–O273": 3.37, "Hf239–O286": 3.43, "Hf274–O279": 3.3}}, {"eV_higher": 1.01, "net_spin_moment_mu_B": 0, "new_bonds_angstrom": {"Hf126–O207": 2.36, "Hf136–O196": 2.25, "Hf140–O200": 2.37, "O142–Hf144": 2.53, "Hf144–O290": 1.98, "O165–Hf202": 2.25, "Hf174–O273": 2.02, "Hf255–O290": 2.2, "Hf274–O290": 2.06}, "broken_bonds_angstrom": {"O133–Hf202": 3.05, "Hf144–O196": 3.47, "Hf144–O263": 2.91, "O158–Hf230": 3.42, "O173–Hf208": 4.17, "Hf174–O279": 3.21, "Hf176–O200": 4.18, "O200–Hf255": 3.61, "Hf239–O273": 4.56, "O273–Hf274": 3.33}}]}}], "to_add_to_HSE06's_formation_energies_eV": {"with O from amorphous SiO₂ that is in equilibrium with the element Si": 4.29, "with O from amorphous HfO₂ that is in equilibrium with the element Hf": 5.2}, "charges_tried_and_not_held": {"HSE06": {"−1": "a hole lay in the stack's own filled states, wholly or in part"}, "r²SCAN": {"−1": "a hole lay in the stack's own filled states, wholly or in part"}}, "agreement_of_the_functionals": {"formation_energies_of_one_sign": "1 of 1"}, "run_times": ["r²SCAN relaxation in our DFT code, 14 runs (289 to 290 atoms): 156 to 880 s each on 16 vCPUs (AMD EPYC, AMD EPYC 9755, Intel Xeon).", "search of the defect's forms with the learned potential PET-MAD, 2 runs (290 atoms): 952 to 1,193 s each on 16 vCPUs (AMD EPYC).", "r²SCAN single point with a search for lower states in our DFT code, 2 runs (289 to 290 atoms): 184 to 541 s each on 32 vCPUs (AMD EPYC, Intel Xeon).", "r²SCAN rough single points on the proposed forms in our DFT code, 6 runs (290 atoms): 260 to 1,072 s each on 16 vCPUs (AMD EPYC, Intel Xeon).", "relaxations with a learned potential, and not DFT, 2 runs (290 atoms): 8 to 17 s each on one shared H100.", "HSE06 relaxation in our DFT code, 3 runs (289 to 290 atoms): 481 to 3,018 s each on 32 vCPUs (AMD EPYC, Intel Xeon).", "HSE06 single point with a search for lower states in our DFT code, 2 runs (289 to 290 atoms): 73 to 74 s each on one H100.", "HISS single point with a search for lower states in our DFT code (290 atoms): 94 s on one H100.", "HISS single point with a search for lower states in our DFT code (289 atoms): 100 s on one H200.", "TASK single point with a search for lower states in our DFT code (290 atoms): 21 s on one H100.", "TASK single point with a search for lower states in our DFT code (289 atoms): 215 s on 32 vCPUs (AMD EPYC).", "r²SCAN relaxation in our DFT code (289 atoms): 24 s on one H100.", "HSE06 relaxation in our DFT code (578 atoms): 81 s on one H200.", "HSE06 relaxation in our DFT code (579 atoms): 83 s on one H100."]}